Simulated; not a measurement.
{"formula": "Sc6P2Te3Se", "space_group": "C2/m", "property": "orbital make-up of the electronic states", "method": {"name": "r²SCAN, with Löwdin's projections of the states", "program": "our DFT code", "known_error": "In our tests on 61 crystals, our DFT code and VASP agreed within 0.05 eV on a centre and 1 point on a share nine times in ten, but another choice of orbitals often changes a share by 10 to 60% of itself, and typically moves a centre by 0.1 eV, or by 0.3 for an early metal's d and 0.7 for a metal's p."}, "notes": ["Our DFT code projects the states on free atoms' orbitals, made orthogonal by Löwdin's method, and our own script averages over energy, so counts and shares are approximate.", "A shell's centre is the mean energy of the middle 80% of its filled states, over all its element's atoms, and its marks are the means around their 10% and 90% points. Its count includes its share of the bonds, so a formally empty shell has one too.", "Energies are from the Fermi level, and states are counted down to −17 eV. A shell may have gaps between its marks, so its centre is a mean and needn't be a level. Weight in a distant band can pull a mark far out, and the centre too.", "Densities of states are of both spins, and are converged to about 5%, except beside narrow peaks and in dips. Those at the Fermi level are averaged over about 0.1 eV, so beside a steep edge they take in its tail.", "The rest of the states lies in shells that aren't named, such as most elements' outer s, or in no orbital, as between the atoms. Most metals' empty p shells aren't projected on, so their neighbours' counts and shares take in part of that weight.", "The d shell of Sc is wide enough to take in part of the neighbours' states, so its weight in the filled states and at the Fermi level can be too high.", "These states are calculated without spin–orbit coupling, which would split Se 4p and Te 5p."], "structure": {"cell": {"a": 17.48, "b": 3.93, "c": 8.049, "beta": 105.03}, "sites": [["Sc", "4i", 0.1659, 0, 0.6215], ["Sc", "4i", 0.1779, 0, 0.0597], ["Sc", "4i", 0.484, 0, 0.2579], ["P", "4i", 0.3321, 0, 0.1641], ["Te", "2a", 0, 0, 0], ["Te", "4i", 0.3372, 0, 0.6645], ["Se", "2c", 0, 0, 0.5]], "relaxed_in": "r²SCAN", "starting_structure": "a calculated one from the Alexandria database"}, "values": {"filled_shells": {"Sc 3d": {"electrons_per_atom": 1.9, "centre_eV": -2.95, "lower_mark_eV": null, "upper_mark_eV": -0.3}, "P 3p": {"electrons_per_atom": 4.1, "centre_eV": -3.69, "lower_mark_eV": -5.2, "upper_mark_eV": -2.8}, "Te 5s": {"electrons_per_atom": 1.7, "centre_eV": -12.38, "lower_mark_eV": -13.0, "upper_mark_eV": -11.3}, "Te 5p": {"electrons_per_atom": 4.7, "centre_eV": -3.97, "lower_mark_eV": -5.7, "upper_mark_eV": -2.4}, "Se 4p": {"electrons_per_atom": 4.8, "centre_eV": -5.12, "lower_mark_eV": -6.2, "upper_mark_eV": -3.7}}, "states_at_the_fermi_level_per_eV_per_atom": 0.4, "mean_states_per_eV_per_atom_in_ranges_from_the_fermi_level": {"−1.5 to 0 eV": 0.23, "−0.3 to 0 eV": 0.35, "0 to 0.3 eV": 0.49, "0 to 1.5 eV": 0.97}, "shares_at_the_fermi_level_percent": {"Sc 3d": 86, "Te 5p": 4, "P 3p": 2, "Se 4p": 1, "the rest": 7}, "states_at_the_fermi_level_per_eV_per_atom_of_its_element": {"Sc 3d": 0.69, "P 3p": 0.044, "Te 5s": 0.005, "Te 5p": 0.067, "Se 4p": 0.029}}, "ground_state": {"method": "r²SCAN", "program": "our DFT code", "energy_above_hull_meV_per_atom": 27, "magnetic_order": "none"}, "notes_on_the_results": {"notes": ["Part of Sc 3d lies far down, among the s bands, which pull its lower mark down to −7.8 eV, so that isn't given as a value.", "Within 1.5 eV of the Fermi level the density of states, per eV and atom and averaged over about 0.1 eV, is highest (2.07) at the upper end of that range. Within 1.5 eV of the Fermi level it is lowest (0.035) at −1.40 eV."]}, "run_times": {"this_property": ["Our DFT code, r²SCAN single point with density of states (12 atoms, 405 k-points, 2,601-point k-mesh for the density of states): 95 s on 16 vCPUs (AMD EPYC)."]}}